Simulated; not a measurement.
{"formula": "Hf4GaC2", "space_group": "Cmcm", "property": "plasma frequency and Fermi velocity", "method": {"name": "r²SCAN", "program": "The DFT code and BoltzTraP2 26.3.1", "known_error": "In our tests on 28 metals, its plasma frequencies missed the measured ones by 13% in the median and were mostly too high, most of all in the magnets Fe and FeSn, at 1.7 and 2.6 times the measured."}, "notes": ["BoltzTraP2 interpolated the bands from 1188 irreducible k-points. The sums over the Fermi surface are at 300 K, without spin–orbit coupling. The plasma frequency is Drude's, unscreened. All electrons are taken to have one mean free path λ, which isn't calculated. Correlations that make electrons heavier are left out."], "values": {"plasma_frequency_eV": 3.69, "rms_fermi_velocity_1e5_m_per_s": 4.44, "resistivity_times_mean_free_path_1e-16_ohm_m2": 16.9, "lowest_plasma_frequency_eV": 2.69, "highest_plasma_frequency_eV": 4.77, "resistivity_times_mean_free_path_along_best_axis_1e-16_ohm_m2": 10.7, "resistivity_times_mean_free_path_along_worst_axis_1e-16_ohm_m2": 28.7}, "structure": {"cell": {"a": 3.371, "b": 11.184, "c": 11.676}, "sites": [["Hf", "4a", 0, 0, 0], ["Hf", "4c", 0, 0.4223, 0.25], ["Hf", "8f", 0, 0.2616, 0.6074], ["Ga", "4c", 0, 0.1097, 0.25], ["C", "8f", 0, 0.3642, 0.0597]], "relaxed_in": "r²SCAN", "starting_structure": "a calculated one from the Alexandria database"}, "ground_state": {"method": "r²SCAN", "program": "dft", "energy_above_hull_meV_per_atom": 35, "magnetic_order": "none"}, "notes_on_the_results": {"notes": ["The plasma frequency is 4.77 eV along a, 3.28 along b and 2.69 along c, with a root mean square of 3.69. On their own k-mesh, these sums have 0.41 states per eV and atom at the Fermi level.", "The resistivity times λ is 10.7 × 10⁻¹⁶ Ω m² along a, 20.4 along b and 28.7 along c, with a harmonic mean of 16.9."]}, "run_times": {"this_property": ["r²SCAN single point with band energies, 7 runs (14 atoms, 192 k-points): from 13 s (bands at 68 k-points) to 67 s (bands at 1,188 k-points) on 16 vCPUs (AMD EPYC), summing to 4.1 min.", "BoltzTraP2, band interpolation and Boltzmann transport, 4 runs (14 atoms, 7 bands): from 4 s (68 irreducible k-points) to 11 s (1,188 irreducible k-points) on 4 vCPUs (AMD EPYC), summing to 24 s.", "Together these used 67 vCPU-minutes."]}}